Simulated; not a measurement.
{"formula": "Ba3CoSb2O9", "space_group": "P-3m1", "property": "magnetocrystalline anisotropy and orbital moments", "method": {"name": "r²SCAN with spin–orbit coupling, by second variation with a local stand-in for r²SCAN's exchange–correlation kernel in the spins' response", "program": "dft", "known_error": "On insulators with first-row d³ or high-spin d⁵ ions in our tests, it missed the measured anisotropy by up to 0.35 meV per magnetic atom."}, "notes": ["These values belong to the calculated collinear order, which may well not be the real one, and another order would have others.", "The finest k-mesh has 864 points, with 222 empty bands and a smearing of 0.1 eV.", "The remaining notes are on the crystal's structure and ground state.", "In our tests on oxides, the gap in r²SCAN with a U missed measured ones by 0.5 eV on average, and was about as often too wide as too narrow.", "r²SCAN+U can choose the wrong magnetic order, or give one to a crystal that really has none."], "caution": "Some of these results are doubtful; see the notes after them.", "values": {"anisotropy_constant_MJ_per_m3": null}, "structure": {"cell": {"a": 5.777, "c": 7.121}, "sites": [["Ba", "1a", 0, 0, 0], ["Ba", "2d", "1/3", "2/3", 0.3447], ["Co", "1b", 0, 0, 0.5], ["Sb", "2d", "1/3", "2/3", 0.8283], ["O", "3e", 0.5, 0, 0], ["O", "6i", 0.1708, 0.8292, 0.6779]], "relaxed_in": "r²SCAN+U (U = 2.3 eV on Co)", "starting_structure": "a calculated one from the Alexandria database"}, "ground_state": {"method": "r²SCAN+U", "program": "dft", "energy_above_hull_meV_per_atom": 0, "magnetic_order": "antiferromagnetic"}, "notes_on_the_results": {"notes": ["None of the figures below is given as a value, since r²SCAN loses the gap that the crystal has in its ground state.", "Spin–orbit coupling is added to the collinear state by second variation. In r²SCAN the spin moments within atomic spheres are Co ±2.58 μB. This calculation leaves out the U, so its moments and gap differ from the ground state's.", "The easiest direction comes out as c. Spins along a cost 0.65 meV per magnetic atom more, and along [120], the hardest, 0.66. The barrier between the first two is K = 0.51 MJ/m³, to within about 0.01 from the k-points and their smearing. The order has less symmetry than the crystal, and this is for the domain whose spins are reversed by the shortest step along [110] and kept by that along a.", "Orbital moments within atomic spheres, in second variation, with the spins along c and then along a, and positive where parallel to the atom's spin: Co 0.096 and 0.095 μB.", "In the calculated order, spins are opposed in 2/3 of the Co–Co pairs at 5.78 Å and in all at 7.12 Å. The real crystal's pattern can be another."]}, "run_times": {"this_property": ["r²SCAN single point with force-theorem magnetic anisotropy, 3 runs (30 atoms, spin-polarised): from 87 s (45 k-points) to 10 min (108 k-points, 864-point k-mesh for the non-self-consistent bands) on 16 vCPUs (AMD EPYC), summing to 13 min.", "pymatgen, Ewald sums of magnetic dipoles: 1 s on 4 vCPUs (AMD EPYC).", "Together these used 3.6 vCPU-hours."]}}